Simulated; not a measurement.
{"formula": "KMgZnBr5", "space_group": "C2/c", "property": "refractive index and optical absorption", "method": {"name": "r²SCAN+rVV10 by independent particles, moved to HSE06's gap, without excitons, local fields, phonons or spin–orbit coupling", "program": "dft", "known_error": "In our tests on 54 crystals with direct gaps over 1.2 eV, it missed the refractive index measured below the gap by 3% on average, while Abbe numbers were about a quarter too high, and absorption near the edge was often only half the measured."}, "notes": ["The onsets rest on HSE06's gap, which is too narrow in such halides, and leave out excitons, which lower a real edge and so take back part of that error. In our tests on five, that gap lay from 1.5 eV under the measured edge of absorption to 0.3 above it.", "The remaining notes are on the crystal's structure and ground state.", "The gap of a halide in r²SCAN+rVV10 is typically 25 to 35% too narrow, by our tests."], "caution": "Some of these results are doubtful; see the notes after them.", "structure": {"cell": {"a": 8.996, "b": 11.885, "c": 9.555, "beta": 112.12}, "sites": [["K", "4e", 0, 0.3493, 0.25], ["Mg", "4a", 0, 0, 0], ["Zn", "4e", 0, 0.6857, 0.25], ["Br", "4e", 0, 0.0779, 0.25], ["Br", "8f", 0.1213, 0.2041, 0.6115], ["Br", "8f", 0.1885, 0.4296, 0.9468]], "relaxed_in": "r²SCAN+rVV10", "starting_structure": "a calculated one from the Alexandria database"}, "values": {"refractive_index_at_long_wavelengths": 1.8, "electronic_permittivity": 3.24, "refractive_index_at_589_nm": 1.84, "refractive_index_at_589_nm_by_polarisation": {"at 5° from a": 1.82, "along b": 1.83, "nearly perpendicular to the ab plane": 1.85}, "birefringence_at_long_wavelengths": 0.029, "birefringence_at_589_nm": 0.034, "abbe_number": 32, "onset_of_direct_absorption_at_1_per_μm_eV": 4.82, "onset_above_band_gap_eV": 0.06, "onset_of_direct_absorption_at_10_per_μm_eV": 5.52, "direct_absorption_at_589_nm_per_μm": 0, "efficiency_of_an_ideal_solar_cell_0.5_μm_thick_by_direct_absorption_percent": 0.0}, "ground_state": {"method": "r²SCAN+rVV10", "program": "dft", "energy_above_hull_meV_per_atom": 26, "magnetic_order": "none"}, "notes_on_the_results": {"notes": ["Every transition is moved up by 0.61 eV, which makes the least direct gap 4.77 eV, as in HSE06. That is also its band gap.", "The transition across r²SCAN+rVV10's least direct gap, at Γ, is allowed: its Kane energy 2|p|²/m is 3.22 eV, as a mean over polarisations.", "Some polarisation reaches 1 per μm at 4.77 eV, and at 4.94 eV all of them do, a spread of 0.17 eV. The first polarisation lies at 52° from a and the last at 31° from c, 89° apart.", "Up to 12 eV, the mean ε₂, smoothed by 0.1 eV, has peaks of 2.6 at 6.3 eV and 5.3 at 9.5 eV.", "Spin–orbit coupling, which is left out, narrows the least direct gap by 0.13 eV, and may move the onsets by as much."]}, "run_times": {"this_property": ["HSE06 single point with band energies (16 atoms, 18 k-points, bands at 4 k-points): 28 s on 16 vCPUs (Intel Xeon).", "r²SCAN+rVV10 single point with independent-particle optics (16 atoms, 45 k-points, 150 bands, k·p interpolation between the k-points): 2.5 min on 4 vCPUs (Intel Xeon).", "r²SCAN+rVV10 single point with independent-particle optics (16 atoms, 45 k-points, 1 k-point for the optics, 41 empty bands): 16 s on 16 vCPUs (Intel Xeon).", "Together these used 22 vCPU-minutes."]}}